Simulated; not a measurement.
{"title": "HF breaking the Ge–Ge dimer bond of (*Ge)₂(*GeH)Ge(OCH₃), on Ge(100)-(2×1), with one H on each dimer atom", "sort": "cleavage of a dimer bond", "process": "chemical etching, by neutral molecules or atoms in a vacuum, with no ions, light or solvent", "equation": "(*Ge)₂(*GeH)Ge(OCH₃) + HF(g) → (*Ge)₂GeF(OCH₃) + *GeH₂", "notation": "A star marks an atom that is bound to the rest of the solid, a dot a dangling bond, and (g) one molecule or atom in the gas.", "surface": "Ge(100)-(2×1), with one H on each dimer atom. On the reacting Ge atom, OCH₃ took the place of H.", "molecules": ["HF, hydrogen fluoride"], "series": [{"series": "A molecule breaks one of a surface atom's bonds (the proton's relay: none; the surface: Ge(100)-(2×1), with one H on each dimer atom; the site: 1; the bond: to *GeH (a dimer bond); the atom's end groups: (OCH₃); the atom's bonds to the solid: 3)", "what_changes": "the etchant", "here": "HF"}, {"series": "A molecule breaks one of a surface atom's bonds (the etchant: HF; the proton's relay: none; the surface: Ge(100)-(2×1), with one H on each dimer atom; the site: 1; the bond: to *GeH (a dimer bond); the atom's bonds to the solid: 3)", "what_changes": "the atom's end groups", "here": "(OCH₃)"}, {"series": "A molecule breaks one of a surface atom's bonds (the etchant: HF; the proton's relay: none; the atom's end groups: (OCH₃); the atom's bonds to the solid: 3; the kind of bond: one to the solid)", "what_changes": "the surface and its site", "here": "Ge(100)-(2×1), with one H on each dimer atom; site 1; (*Ge)₂(*GeH)Ge(OCH₃); bond to *GeH (a dimer bond)"}], "method": {"slab": "The slab was cut from the bulk crystal, with 7 atomic layers and an H-capped back. The lowest 2 layers and their H are held. For this record DFT relaxed all but the 32 held atoms of the slab's 84 (Ge₅₆CH₂₆O), in a periodic cell of 11.31 by 11.31 Å at 90° (1.28 nm²) that is 27.5 Å high. The cell's sides and the held atoms' places were set beforehand, with our DFT code, another plane-wave PAW code.", "dft": "Plane-wave PAW DFT in VASP 6.6.1, with a cutoff of 500 eV, a 2×2 mesh of k-points shifted from Γ by 0.5 and 0.5 of a step, Gaussian smearing of 0.01 eV and a dipole correction. Each gas is one molecule in a box, at the same cutoff. The PAW datasets are VASP's C_GW_new, F_GW_new, Ge_GW, Ge_d, H_GW and O_GW_new, whose projectors are applied in real space on slabs. Of an element's two, the one with the d shell as valence is for its atoms in the bonds that the search named, those that leave, those bound to N, O or F before the step, and a gas's. Structures were converged on r²SCAN+rVV10's own forces, to 0.045 eV/Å unless a doubt says otherwise, by our optimiser, in which a learned potential only chooses the next point. Each energy is then a single point from a fresh start, with its total moment held at a whole number. Where a closed shell on a slab had orbitals that polarise easily, or a narrow gap, a start with opposed moments was tried too, and a triplet if that won, if the gap was narrow or, in r²SCAN+rVV10, if one atom had filled and empty levels close together. A molecule with a small gap was tried at other total moments. Other methods began from r²SCAN+rVV10's moments, and on a slab kept an open shell's total. The lowest state is given, and that search can miss a lower one. The values in HSE06-D3(BJ), rev-vdW-DF2 and RPBE are such single points on r²SCAN+rVV10's structures, and not those methods' own minima or saddles. RPBE has no dispersion term, so can put a state that dispersion binds, as it does a large adsorbed molecule, far too high. The values on a finer k-mesh are single points on the same structures. Short launches in RPBE start each run, seed its spins, and print the charges of r²SCAN+rVV10's orbitals, which they then hold still. Their energies and forces, of which VASP can warn, aren't used. HSE06's exact exchange is on VASP's coarser grid (PRECFOCK = Fast), which by an estimate puts about 1% of such cases off by 0.02 to 0.05 eV, or over 10% of a small value.", "search": "Paths were searched with the potential PET-MAD (PET-MAD-S 1.6, learned from r²SCAN without spin), with D3(BJ) added. From 1 choice of reacting atoms it relaxed 112 poses with the bonds half made, tried to climb from 16 of them to saddles, and drove the bonds from 10 other starts, and found 19 paths, repeats included. 3 of the lowest paths were then tried in DFT. The record gives one that runs downhill from the gas if there is one, and otherwise the lowest, preferring those without side reactions. Each saddle has a negative curvature in DFT, and was followed down on both sides. A lower path, or another reaction altogether, may exist. Any barrier between the gas and the path's start wasn't searched for in DFT. Beside those counts, a second search from 40 new starts, with another learned potential, offered DFT one further path. The path that is given came from it. The lowest product was also sought by a second search, from new starts.", "clusters": "A value “on a cluster” is the slab's in HSE06-D3(BJ), plus the named method's less HSE06-D3(BJ)'s on H15FGe9O, which is cut from each structure around the reacting atoms, with H on its 13 cut bonds. A gas is its own cluster. Those runs are PySCF's, all-electron and scalar-relativistic (X2C), with density fitting and no counterpoise correction. The functionals are in x2c-TZVPPall with added diffuse functions, and the VV10 and rVV10 terms are evaluated on densities that were converged without them. Whatever the cluster leaves out, such as most of a molecule's binding by dispersion, stays the hybrid's. As a test of the cut, the change from r²SCAN+rVV10 to HSE06-D3(BJ) in the barrier differs by 0.01 eV between cluster and slab, or 1% of that value. In six steps of deposition, ωB97M-V's values on a cluster lay a mean 0.07 eV (6%) from its values on the whole slab in our DFT code, mostly binding more, and 0.19 eV (25%) for one adsorption.", "zero_point_terms": "They are harmonic, from the vibrations of 10 atoms at and around the reacting bonds, with all the others held. DFT's are from central differences of 0.03 Å, which soften the turning of an X–H, so that a free H₂'s or HF's reads up to about 200i cm⁻¹. "}, "known_errors": ["Where 17 saddles from the same search were set against experiments, mostly for small molecules on silicon and metals, r²SCAN+rVV10's energy from the gas was off by 0.38 eV on average (70% of their mean size), and too low in 16. Against seven measured activation energies of eliminations from silanes, halodisilanes and germanes in the gas, r²SCAN+rVV10 with zero-point terms was off by 0.18 eV on average (8%), and missed our mark on the changes between like reactions (0.28 eV off, or about 100% of their mean size). On those molecules ωB97M-V (7%) and CCSD(T) (5%) met our marks. The highest step of one atom's removal didn't predict the measured activation energies of eight whole etches of Si and SiO₂, and missed our mark. Three of those, all by halogens or their atoms, had a stage for which no path to a stable product was found, and the other five were off by 0.8 eV on average (about 80%). These checks, and any counts of repeated searches, are from calculations in our DFT code, another code. The quickest 26 of 28 steps that were searched afresh in both codes had the same sort of outcome, though in one a search found only a part of the path. Their r²SCAN+rVV10 barriers and other energies differed by a mean 0.018 eV (under 2%), and by at most 0.05 eV but for two reaction energies (0.13 and 0.28 eV), whose searches probably found different products. The other 2 weren't compared.", "In a random 44 steps with a whole barrier, a harder search from another seed moved that by a mean 0.04 eV (3%), and lowered no highest saddle by over 0.05 eV, but in two it found only a barrier 0.3 or 0.5 eV (5 or 48%) higher. Of eight with a partial or stray path, it lowered one by 1.05 eV (75% of those barriers' mean). Of 11 with no barrier, it gave a saddle in one. ", "Energies are electronic ones, extrapolated to no smearing, with no zero-point, thermal or entropy terms and no spin–orbit coupling. They hold for this slab and coverage, and the slab's size wasn't varied for this case."], "reacting_bonds": {"mechanism_searched": "The reacting Ge atom gains F, and the Ge atom from which it parts gains H.", "site_and_mechanism": "directly", "bonds_to_form": ["Ge49–F85", "Ge52–H86"], "bonds_to_break": ["F85–H86", "Ge49–Ge52"]}, "outcome": "One saddle was found on the path.", "values": [{"quantity": "barrier", "definition": "The energy of the saddle less that of the path's start.", "eV": {"r²SCAN+rVV10": 1.53, "HSE06-D3(BJ)": 1.61, "rev-vdW-DF2": 1.37, "RPBE": 1.48, "ωB97M-V on a cluster": 1.67, "r²SCAN+rVV10 on a finer k-mesh": 1.53}, "agreement": "The slab's 3 methods with dispersion span 0.24 eV, or 16% of r²SCAN+rVV10's value.", "zero_point_term_to_add_eV": {"r²SCAN+rVV10": -0.09}}, {"quantity": "saddle's energy from the gas", "definition": "The energy of the saddle less that of the reactants apart. It's negative where the saddle lies below the gas's level.", "eV": {"r²SCAN+rVV10": 0.92, "HSE06-D3(BJ)": 1.07, "rev-vdW-DF2": 0.8, "RPBE": 1.18, "ωB97M-V on a cluster": 1.12, "r²SCAN+rVV10 on a finer k-mesh": 0.92}, "agreement": "The slab's 3 methods with dispersion agree on the sign, and span 0.27 eV, or 29% of r²SCAN+rVV10's value. RPBE, without dispersion, has the same sign as r²SCAN+rVV10.", "zero_point_term_to_add_eV": {"r²SCAN+rVV10": -0.01}}, {"quantity": "reverse barrier", "definition": "The energy of the saddle less that of the path's end.", "eV": {"r²SCAN+rVV10": 1.51, "HSE06-D3(BJ)": 1.51, "rev-vdW-DF2": 1.28, "RPBE": 1.3, "ωB97M-V on a cluster": 1.73, "r²SCAN+rVV10 on a finer k-mesh": 1.5}, "agreement": "The slab's 3 methods with dispersion span 0.23 eV, or 15% of r²SCAN+rVV10's value.", "zero_point_term_to_add_eV": {"r²SCAN+rVV10": -0.02}}, {"quantity": "adsorption energy", "definition": "The energy of the path's start less that of the reactants apart. It's negative where the gas binds, before it reacts. Only places near the reacting sites were searched.", "eV": {"r²SCAN+rVV10": -0.61, "HSE06-D3(BJ)": -0.54, "rev-vdW-DF2": -0.57, "RPBE": -0.29, "ωB97M-V on a cluster": -0.54, "r²SCAN+rVV10 on a finer k-mesh": -0.61}, "agreement": "The slab's 3 methods with dispersion agree on the sign, and span 0.07 eV, or 11% of r²SCAN+rVV10's value. RPBE, without dispersion, has the same sign as r²SCAN+rVV10.", "zero_point_term_to_add_eV": {"r²SCAN+rVV10": 0.08}}, {"quantity": "reaction energy", "definition": "The energy of the path's end less that of the reactants apart. It's negative where the step releases energy. The product is the minimum in which this path ends, and may not be the lowest.", "eV": {"r²SCAN+rVV10": -0.59, "HSE06-D3(BJ)": -0.44, "rev-vdW-DF2": -0.48, "RPBE": -0.11, "ωB97M-V on a cluster": -0.61, "r²SCAN+rVV10 on a finer k-mesh": -0.58}, "agreement": "The slab's 3 methods with dispersion agree on the sign, and span 0.15 eV, or 25% of r²SCAN+rVV10's value. RPBE, without dispersion, has the same sign as r²SCAN+rVV10.", "zero_point_term_to_add_eV": {"r²SCAN+rVV10": 0.01}}], "rate_constants": {"about": "log₁₀ of rates in s⁻¹ over one saddle at one site, by harmonic transition-state theory. Each takes its method's energies, and r²SCAN+rVV10's quantum vibrations of the atoms that the zero-point terms cover, with those under 50 cm⁻¹ raised to that. The spread is that of the methods with dispersion. It isn't the whole error, since tunnelling, other paths, anharmonic motion and the other atoms' entropy are left out. None is given where a barrier is too low for the theory, or from a molecule that the method binds by under 3kT. They haven't been checked against measurements, and aren't rates of growth or etching.", "tables": [{"of": "From the gas over the saddle. It's for a free site and an ideal gas at 1 Torr, and holds while adsorbed molecules mostly desorb again. None is given where they would mostly fill the site.", "rates": [{"celsius": 25, "log10_per_second": {"r²SCAN+rVV10": -11.8, "HSE06-D3(BJ)": -14.4, "rev-vdW-DF2": -9.9, "RPBE": -16.3, "ωB97M-V on a cluster": -15.3}, "spread_in_decades": 5.4}, {"celsius": 250, "log10_per_second": {"r²SCAN+rVV10": -5.3, "HSE06-D3(BJ)": -6.8, "rev-vdW-DF2": -4.2, "RPBE": -7.9, "ωB97M-V on a cluster": -7.3}, "spread_in_decades": 3.1}, {"celsius": 600, "log10_per_second": {"r²SCAN+rVV10": -1.7, "HSE06-D3(BJ)": -2.6, "rev-vdW-DF2": -1.1, "RPBE": -3.3, "ωB97M-V on a cluster": -2.9}, "spread_in_decades": 1.8}]}, {"of": "From the path's start over the saddle. The molecule can desorb instead, so this doesn't rank gases by how readily they react.", "rates": [{"celsius": 25, "log10_per_second": {"r²SCAN+rVV10": -11.6, "HSE06-D3(BJ)": -13.0, "rev-vdW-DF2": -8.9, "RPBE": -10.7, "ωB97M-V on a cluster": -13.9}, "spread_in_decades": 5.0}, {"celsius": 250, "log10_per_second": {"r²SCAN+rVV10": -1.0, "HSE06-D3(BJ)": -1.8, "rev-vdW-DF2": 0.5, "RPBE": -0.5, "ωB97M-V on a cluster": -2.3}, "spread_in_decades": 2.8}, {"celsius": 600, "log10_per_second": {"r²SCAN+rVV10": 4.7, "HSE06-D3(BJ)": 4.2, "rev-vdW-DF2": 5.6, "RPBE": null, "ωB97M-V on a cluster": 3.9}, "spread_in_decades": 1.7}]}, {"of": "Backwards from the path's end over the saddle.", "rates": [{"celsius": 25, "log10_per_second": {"r²SCAN+rVV10": -12.2, "HSE06-D3(BJ)": -12.3, "rev-vdW-DF2": -8.4, "RPBE": -8.6, "ωB97M-V on a cluster": -16.0}, "spread_in_decades": 7.6}, {"celsius": 250, "log10_per_second": {"r²SCAN+rVV10": -1.2, "HSE06-D3(BJ)": -1.3, "rev-vdW-DF2": 0.9, "RPBE": 0.8, "ωB97M-V on a cluster": -3.4}, "spread_in_decades": 4.3}, {"celsius": 600, "log10_per_second": {"r²SCAN+rVV10": 4.6, "HSE06-D3(BJ)": 4.6, "rev-vdW-DF2": 5.9, "RPBE": 5.9, "ωB97M-V on a cluster": 3.3}, "spread_in_decades": 2.6}]}]}, "notes": ["A separate search over sites and conformers found no product of this equation alone that lies more than 0.05 eV below this path's."], "states": {"about": "All of these are r²SCAN+rVV10's, unless a key names another method. An atom's number is its place in the cell, and a bonded neighbour is any atom within about 1.3 times the sum of the covalent radii, which at a saddle can be a mere contact. Energies count from the surface before the step, with any arriving gas far away. An imaginary wavenumber is from DFT's curvature along a direction that the optimiser's model gave, so its size is roughly a lower limit. Stiff vibrations are the harmonic ones above 1300 cm⁻¹, of the atoms around the reacting bonds alone. A slab's gap and edges are those of the whole thin slab at its k-points, surface states and underside included, so they aren't the material's own. Those points omit Γ, so they can overstate even the slab's gap, and serve only to compare states. Where a molecule has no bound empty level, its LUMO is a state of its box. The dipole is the whole cell's, and is positive where its positive end is on top. Bader's charges are left out where their basins were doubtful, and on a slab with covalent bonds between like atoms, where their signs can mislead. Hirshfeld's are on another scale, and are usually several times smaller. ", "in_order": [{"state": "the surface before the step", "is": "a minimum", "lengths_Å": {"Ge49–Ge52": 2.49}, "stiff_vibrations_per_cm": [2064], "bonded_neighbours_Å": {"Ge49": "O80 1.80, Ge42 2.46, Ge41 2.46, Ge52 2.49", "Ge52": "H75 1.54, Ge45 2.45, Ge44 2.45, Ge49 2.49"}, "hirshfeld_charges_e": {"Ge49": 0.17, "Ge52": 0.06}, "gap_eV": {"r²SCAN+rVV10": 1.38, "HSE06-D3(BJ)": 1.74}, "band_edges_from_the_vacuum_eV": {"r²SCAN+rVV10": {"highest_filled": -5.0, "lowest_empty": -3.62}, "HSE06-D3(BJ)": {"highest_filled": -5.2, "lowest_empty": -3.45}}, "dipole_e_Å": -0.09}, {"state": "the arriving gas", "is": "a molecule of HF", "lengths_Å": {"F85–H86": 0.92}, "stiff_vibrations_per_cm": [4055], "bonded_neighbours_Å": {"F85": "H86 0.92", "H86": "F85 0.92"}, "hirshfeld_charges_e": {"F85": -0.22, "H86": 0.22}, "homo_lumo_gap_eV": {"r²SCAN+rVV10": 9.72, "HSE06-D3(BJ)": 10.73}}, {"state": "the path's start", "is": "a minimum", "energy_eV": -0.61, "lengths_Å": {"Ge49–F85": 3.28, "Ge52–H86": 3.29, "F85–H86": 0.97, "Ge49–Ge52": 2.49}, "stiff_vibrations_per_cm": [2086, 3057], "bonded_neighbours_Å": {"Ge49": "O80 1.84, Ge41 2.45, Ge42 2.46, Ge52 2.49", "Ge52": "H75 1.53, Ge44 2.44, Ge45 2.44, Ge49 2.49", "F85": "H86 0.97", "H86": "F85 0.97"}, "hirshfeld_charges_e": {"Ge49": 0.17, "Ge52": 0.07, "F85": -0.23, "H86": 0.11}, "gap_eV": {"r²SCAN+rVV10": 1.4, "HSE06-D3(BJ)": 1.76}, "dipole_e_Å": -0.18}, {"state": "the saddle", "is": "a saddle", "energy_eV": 0.92, "lengths_Å": {"Ge49–F85": 2.38, "Ge52–H86": 2.04, "F85–H86": 1.0, "Ge49–Ge52": 3.43}, "angles_deg": {"H86–F85–Ge49": 83, "Ge52–Ge49–F85": 60, "F85–H86–Ge52": 171, "Ge49–Ge52–H86": 45}, "stiff_vibrations_per_cm": [1971, 2421], "bonded_neighbours_Å": {"Ge49": "O80 1.78, Ge42 2.44, Ge41 2.46", "Ge52": "H75 1.56, Ge44 2.43, Ge45 2.44", "F85": "H86 1.00", "H86": "F85 1.00"}, "hirshfeld_charges_e": {"Ge49": 0.28, "Ge52": -0.01, "F85": -0.16, "H86": 0.07}, "gap_eV": {"r²SCAN+rVV10": 1.2, "HSE06-D3(BJ)": 1.58}, "dipole_e_Å": -0.12}, {"state": "the path's end", "is": "a minimum", "energy_eV": -0.59, "lengths_Å": {"Ge49–F85": 1.77, "Ge52–H86": 1.52, "F85–H86": 2.41, "Ge49–Ge52": 4.34}, "stiff_vibrations_per_cm": [2052, 2151], "bonded_neighbours_Å": {"Ge49": "F85 1.77, O80 1.79, Ge41 2.43, Ge42 2.44", "Ge52": "H86 1.52, H75 1.54, Ge44 2.44, Ge45 2.44", "F85": "Ge49 1.77", "H86": "Ge52 1.52"}, "hirshfeld_charges_e": {"Ge49": 0.32, "Ge52": 0.11, "F85": -0.23, "H86": -0.05}, "gap_eV": {"r²SCAN+rVV10": 1.47, "HSE06-D3(BJ)": 1.84}, "dipole_e_Å": -0.09}]}, "structures": {"about": "Positions in Å of the reacting groups and the atoms that hold them, with the vacuum along +z. The minima and saddles are r²SCAN+rVV10's. The slab is periodic in its plane, so two bonded atoms may be printed a cell apart.", "the path's start": "Ge41 4.28 4.15 14.03; Ge42 7.17 7.02 14.02; Ge44 6.99 1.48 14.01; Ge45 9.83 4.33 14.04; Ge49 6.23 5.07 15.19; Ge52 7.99 3.31 15.28; H75 8.31 2.96 16.74; O80 5.93 5.50 16.95; F85 8.33 5.74 17.61; H86 7.37 5.67 17.48", "the saddle": "Ge41 4.24 4.11 14.01; Ge42 7.23 7.08 13.97; Ge44 7.04 1.51 14.06; Ge45 9.80 4.25 14.06; Ge49 5.74 5.62 15.24; Ge52 8.12 3.17 15.47; H75 8.98 2.30 16.44; O80 4.68 6.59 16.30; F85 6.96 5.32 17.26; H86 7.35 4.55 16.76", "the path's end": "Ge41 4.22 4.15 14.00; Ge42 7.17 7.08 14.00; Ge44 7.02 1.46 14.05; Ge45 9.85 4.29 14.04; Ge49 5.60 5.70 15.27; Ge52 8.68 2.63 15.40; H75 9.76 1.56 15.65; O80 4.53 6.73 16.26; F85 6.53 4.83 16.50; H86 8.20 3.12 16.76"}, "run_times": ["relaxations with the learned potential PET-MAD and D3(BJ) (84 atoms): 79 s on 8 vCPUs (AMD EPYC).", "search for the step's paths with the learned potential PET-MAD and D3(BJ) (86 atoms): 1,989 s on 16 vCPUs (AMD EPYC).", "starts for a second search with the learned potential PET-MAD and D3(BJ) (86 atoms): 256 s on 8 vCPUs (AMD EPYC).", "searches for saddles and their ends with a learned potential, and not DFT (86 atoms): 69 s on one shared H100.", "single points on a second search's paths with the learned potential PET-MAD and D3(BJ) (86 atoms): 34 s on 4 vCPUs (Intel Xeon).", "search for the lowest product with the learned potential PET-MAD and D3(BJ) (86 atoms): 246 s on 16 vCPUs (Intel Xeon).", "first guesses at the step's saddles with the learned potential PET-MAD and D3(BJ) (86 atoms): 238 s on 16 vCPUs (Intel Xeon).", "relaxations with a learned potential, and not DFT (86 atoms): 26 s on one shared H100.", "checks of the proposed structures with the learned potential PET-MAD and D3(BJ) (86 atoms): 21 s on 8 vCPUs (AMD EPYC).", "single points of a molecule or a capped cluster in HSE06-D3(BJ), ωB97M-V, r²SCAN+rVV10, in a triple-zeta basis, in PySCF (24 atoms): 343 s on 16 vCPUs (Intel Xeon).", "single points of a molecule or a capped cluster in HSE06-D3(BJ), ωB97M-V, r²SCAN+rVV10, in a triple-zeta basis, in PySCF (2 atoms): 10 s on 8 vCPUs (AMD EPYC).", "single points of a molecule or a capped cluster in HSE06-D3(BJ), ωB97M-V, r²SCAN+rVV10, in a triple-zeta basis, in PySCF, 3 runs (26 atoms): 283 to 321 s each on 32 vCPUs (AMD EPYC)."]}